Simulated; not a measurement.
{"formula": "Mn3Co4Al", "space_group": "I4/mmm", "property": "surface energy and work function", "of": {"face": "(1 0 1)", "terminations": ["half a plane of Co, with Al at 0.48 Å beneath it as cut", "half a plane of Co, with Mn at 0.46 Å, Co at 0.92 Å and Mn at 1.41 Å beneath it as cut"]}, "method": {"name": "r²SCAN on a slab", "program": "dft", "known_error": "In our r²SCAN tests on four faces of Fe and Ni, work functions were 0.25 to 1.0 eV too low, and Fe's mean surface energy matched measurement; other magnets' are untested."}, "notes": ["The slab was started in the crystal's magnetic order, and no other was tried at the face.", "The surface stress is rough: in our test on one face of a metal, it went from 0.8 to 1.9 N/m with the mesh and the thickness.", "The moments are sizes, for each element's outermost atoms, however deep those lie. Each is within a sphere whose radius is about 0.4 of its atom's shortest bond, so a change in that bond at the face changes the value by that alone.", "The cut leaves half of one plane on each side, and a face that ends in a whole plane can have very different values.", "The cut breaks 29.0 Mn–Co (2.43 to 2.47 Å), 20.7 Co–Co (2.78 to 2.91 Å), 12.4 Co–Al (2.47 Å), 12.4 Mn–Al (2.83 to 2.84 Å) and 8.3 Mn–Mn (2.83 Å) bonds per nm², for the two new faces together.", "The slab's two sides differ, so its energy and stress are their means, and any pair of numbers is in the order of the terminations.", "The slab is bare and stoichiometric. A learned potential (PET-OMat) chose its cut and starting positions, from which r²SCAN relaxed it, with its middle held. A reconstruction may have been missed, and no other thickness was tried.", "The remaining notes are on the crystal's structure and ground state.", "r²SCAN puts the magnetic metals Cr, Fe and Co too low in energy beside many of their compounds, so one that has been made can seem unstable, most of all where that element is among its competing phases.", "r²SCAN can give a metal moments that are too large, or that the real one lacks, and can choose the wrong order.", "r²SCAN's large moments on Mn made several metals' volumes over 5% too large in our tests."], "structure": {"cell": {"a": 4, "c": 11.385}, "sites": [["Mn", "2a", 0, 0, 0], ["Mn", "4e", 0, 0, 0.2507], ["Co", "8g", 0, 0.5, 0.1279], ["Al", "2b", 0, 0, 0.5]], "relaxed_in": "r²SCAN", "starting_structure": "a calculated one from the Alexandria database", "slab": {"atoms": 48, "thickness_A": 11.3, "surface_cell": {"a": 6.36, "b": 8.0, "gamma": 71.7}}}, "values": {"mean_surface_energy_J_per_m2": 2.64, "work_function_eV": [4.52, 4.11], "mean_tensile_surface_stress_averaged_over_directions_N_per_m": -0.6, "outer_atoms_move_out_from_slab_middle_A": [{"Co": -0.19}, {"Co": -0.15}], "moment_within_spheres_of_topmost_atoms_μB": [{"Co": 1.87, "Mn": {"least": 3.17, "greatest": 3.56}}, {"Co": 1.99, "Mn": 3.79}], "their_moment_within_spheres_in_the_crystal_μB": [{"Co": 1.02, "Mn": 2.85}, {"Co": 1.02, "Mn": 2.85}]}, "ground_state": {"method": "r²SCAN", "program": "dft", "energy_above_hull_meV_per_atom": 45, "magnetic_order": "ferromagnetic"}, "notes_on_the_results": {"notes": ["Another cut of this face gives 2.65 J/m², as the mean of its two sides.", "Another cut of this face gives 2.68 J/m²."]}, "run_times": {"this_property": ["The learned potential PET-OMat, first guess at the structure, which DFT may not use (8 atoms): 9 s on 4 vCPUs (AMD EPYC).", "The learned potential PET-OMat, screening and relaxations of candidate slabs, 3 runs (at most 96 atoms): from 35 s (1 face) to 2.3 min (14 faces) on 16 vCPUs, summing to 3.6 min.", "r²SCAN relaxation in a fixed cell (48 atoms, 49 k-points, spin-polarised, cell with vacuum, 6 steps): 8 s on one H100 GPU.", "r²SCAN single point (48 atoms, 100 k-points, spin-polarised, cell with vacuum): 2.9 min on 16 vCPUs (Intel Xeon).", "r²SCAN single point (8 atoms, 3,300 k-points, spin-polarised): 9 s on one H100 GPU.", "r²SCAN single point, 2 runs (8 atoms, spin-polarised): 2.2 min (3,528 k-points) and 4.5 min (2,352 k-points) on 4 vCPUs.", "r²SCAN relaxation in a fixed cell, 4 runs (spin-polarised, cell with vacuum): from 39 s (16 atoms, 81 k-points, 8 steps) to 9.5 min (48 atoms, 30 k-points, 10 steps) on 16 vCPUs (AMD EPYC), summing to 15 min.", "r²SCAN single point, 6 runs (spin-polarised): from 28 s (16 atoms, 196 k-points, cell with vacuum) to 6.3 min (48 atoms, 63 k-points, cell with vacuum) on 16 vCPUs (AMD EPYC), summing to 15 min.", "Together these used 10 vCPU-hours and 17 s of an H100.", "These runs were for 5 cuts of its faces together."]}}